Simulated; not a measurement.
{"formula": "K4Pa3Si4O17", "space_group": "C2/m", "property": "electric field gradients and quadrupole couplings", "method": {"name": "r²SCAN", "program": "dft", "known_error": "In our tests on 74 crystals, none a known magnet or with a U, 83 quadrupole couplings lay typically 10% from the measured ones, but small ones can be far off, and in four salts with nearly degenerate d orbitals Fe's Mössbauer splittings were mostly 1.6 to 3 times too large."}, "notes": ["The gradients are for atoms at rest. Vzz is the tensor's principal value of largest size. A coupling is the size of eQVzz/h, for the isotope's tabulated quadrupole moment Q (Stone, IAEA, INDC(NDS)-0833, 2021). A site's number counts its element's sites in the structure's order.", "Spin–orbit coupling is left out, which can move the gradients at and beside Pa. In our tests it moved some heavy elements' by next to nothing, and Bi's in Bi₂Se₃ by over half.", "The gradients are those of the magnetic state, whose order, uneven filling of the orbitals or slight distortion can give a site a gradient or an asymmetry that the structure's symmetry forbids. Where it makes a site's atoms differ, the largest is given. An NQR line leaves out the hyperfine field of that order, which would split it.", "The remaining notes are on the crystal's structure and ground state.", "Few compounds of Pa have been made, so a missing competing phase is likelier than usual.", "A partly filled 5f shell has several states in r²SCAN, and a calculation can end in one that is up to 0.1 eV per atom above the lowest, with another gap and another ranking of the magnetic orders.", "r²SCAN puts the filled 5f levels of protactinium too high and the empty ones too low, so the real gap may be much wider than r²SCAN's, as it was by 1.5 to 2 eV in our tests of three dioxides.", "r²SCAN can choose the wrong magnetic order, or give one to a crystal that really has none."], "caution": "Some of these results are doubtful; see the notes after them.", "values": {"sites": {"K1": {"Vzz_1e21_V_per_m2": 1.0, "asymmetry": 0.15, "Vzz_axis": "at 69° to its shortest bond (to O)", "isotope": "39K", "quadrupole_coupling_size_MHz": 1.46, "highest_NQR_line_MHz": 0.734}, "K2": {"Vzz_1e21_V_per_m2": -0.93, "asymmetry": 0.07, "Vzz_axis": "towards a neighbouring O", "isotope": "39K", "quadrupole_coupling_size_MHz": 1.36, "highest_NQR_line_MHz": 0.68}, "Pa1": {"Vzz_1e21_V_per_m2": null}, "Pa2": {"Vzz_1e21_V_per_m2": null}, "Si": {"Vzz_1e21_V_per_m2": 1.93, "asymmetry": 0.54}, "O1": {"Vzz_1e21_V_per_m2": 0.51, "asymmetry": 0.96, "isotope": "17O", "quadrupole_coupling_size_MHz": 0.316, "highest_NQR_line_MHz": 0.084}, "O2": {"Vzz_1e21_V_per_m2": -0.82, "asymmetry": 0.45, "isotope": "17O", "quadrupole_coupling_size_MHz": 0.507, "highest_NQR_line_MHz": 0.147}, "O3": {"Vzz_1e21_V_per_m2": 7.58, "asymmetry": 0.39, "isotope": "17O", "quadrupole_coupling_size_MHz": 4.69, "highest_NQR_line_MHz": 1.37}, "O4": {"Vzz_1e21_V_per_m2": 4.17, "asymmetry": 0.13, "isotope": "17O", "quadrupole_coupling_size_MHz": 2.58, "highest_NQR_line_MHz": 0.772}, "O5": {"Vzz_1e21_V_per_m2": 4.23, "asymmetry": 0.11, "isotope": "17O", "quadrupole_coupling_size_MHz": 2.62, "highest_NQR_line_MHz": 0.783}, "O6": {"Vzz_1e21_V_per_m2": 4.06, "asymmetry": 0.19, "isotope": "17O", "quadrupole_coupling_size_MHz": 2.51, "highest_NQR_line_MHz": 0.749}}}, "structure": {"cell": {"a": 11.564, "b": 7.556, "c": 11.724, "beta": 107.69}, "sites": [["K", "4i", 0.2855, 0, 0.4717], ["K", "4i", 0.3371, 0, 0.0523], ["Pa", "2a", 0, 0, 0], ["Pa", "4i", 0.059, 0, 0.6881], ["Si", "8j", 0.1547, 0.2962, 0.2358], ["O", "2c", 0, 0, 0.5], ["O", "4i", 0.109, 0, 0.8765], ["O", "4i", 0.3976, 0, 0.7902], ["O", "8j", 0.0837, 0.2013, 0.3191], ["O", "8j", 0.1298, 0.2053, 0.1054], ["O", "8j", 0.2021, 0.2003, 0.6882]], "relaxed_in": "r²SCAN", "starting_structure": "a guess, made by putting other elements into another crystal's structure, and relaxing or resizing it with learned potentials"}, "ground_state": {"method": "r²SCAN", "program": "dft", "energy_above_hull_meV_per_atom": 6, "magnetic_order": "ferromagnetic", "kind_of_order_is_decided_in_this_method": false}, "notes_on_the_results": {"notes": ["In 10²¹ V/m², Vzz comes out as −20.7 (asymmetry 0.15) at Pa1 and +22.9 (asymmetry 0.23) at Pa2. That isn't given as a value, since the f shell may be partly filled, and this calculation can't be relied on for which of its orbitals are filled.", "Where the asymmetry is near 1, Vzz's sign and axis say little.", "The remaining notes are on the crystal's structure and ground state.", "The ground state's moments on protactinium are the spins alone, without the orbital moments that spin–orbit coupling brings. The real moments on protactinium, and their order, may be quite different, or they may vanish.", "The magnetic order is undecided, since the lowest states are too close to rank with confidence."]}, "run_times": {"this_property": ["r²SCAN single point with electric field gradients, 2 runs (28 atoms, spin-polarised): 59 s (240 k-points) and 2.0 min (108 k-points) on 16 vCPUs."]}}